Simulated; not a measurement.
{"formula": "Cd2Os(CN)6", "space_group": "P-31m", "property": "Mössbauer parameters", "of": {"nucleus": "189Os"}, "method": {"name": "r²SCAN", "program": "dft", "known_error": "These runs use's own PAW data, which differ from the ground state's."}, "notes": ["The parameters are for atoms at rest. Velocities are for the γ ray of 36.2 keV. The coupling is eQVzz, for the ground level's tabulated quadrupole moment Q of +860 mb (Stone, IAEA, INDC(NDS)-0833, 2021).", "The isomer shift is against a source of ¹⁸⁹Ir, from the density at the nucleus by a straight line that is fitted to the measured shifts of 5 sites. So few sites, none of them in an alloy, make the known error itself unsure, and three of them are complex ions, which we calculated in salts of our own choice. We haven't compared this nucleus's calculated couplings with measured ones.", "Spin–orbit coupling is left out, which can move the gradients at and beside Os. In our tests it moved some heavy elements' by next to nothing, and Bi's in Bi₂Se₃ by over half.", "The remaining notes are on the crystal's structure and ground state.", "The gap in r²SCAN is typically 20 to 30% too narrow, by our tests.", "With spin–orbit coupling a gap in r²SCAN is usually too narrow, so it needn't be nearer the real one than the gap without."], "values": {"sites": {"Os": {"isomer_shift_mm_per_s": -0.13, "quadrupole_coupling_mm_per_s": -5.15, "Vzz_1e21_V_per_m2": -7.23, "asymmetry": 0, "Vzz_axis": "along c"}}}, "structure": {"cell": {"a": 6.363, "c": 6.616}, "sites": [["Cd", "2c", "1/3", "2/3", 0], ["Os", "1b", 0, 0, 0.5], ["C", "6k", 0.2501, 0, 0.3153], ["N", "6k", 0.3864, 0, 0.1956]], "relaxed_in": "r²SCAN", "starting_structure": "a calculated one from the Open Quantum Materials Database"}, "ground_state": {"method": "r²SCAN", "program": "dft", "energy_above_hull_meV_per_atom": 114, "magnetic_order": "none"}, "notes_on_the_results": {"notes": ["By Löwdin's projections in the DFT code, Os's d orbitals hold 6.72 electrons, and dxy + dx²−y² − (dxz + dyz)/2 − dz² is 0.00, with z along the axis of Vzz. These counts move charge from anions to cations, so they compare only between sites with like neighbours, and to about 0.03 electron. A positive imbalance makes Vzz more positive, but uneven p orbitals, which aren't counted, often outweigh it."]}, "run_times": {"this_property": ["r²SCAN single point with electric field gradients (15 atoms, 192 k-points): 22 s on 4 vCPUs (Intel Xeon).", "r²SCAN single point (15 atoms, 192 k-points): 16 s on 4 vCPUs (AMD EPYC).", "Together these used 2.5 vCPU-minutes."]}}